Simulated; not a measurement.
{"formula": "CdBeSe2", "space_group": "Pna2_1", "property": "band gap under pressure", "method": {"name": "r²SCAN, from cells of slightly less and more volume with the shape and atoms relaxed, at 0 K", "program": "dft", "known_error": "In our tests of r²SCAN on nine mostly stiff crystals without moments, the gap's dE/d ln V was on average 1.0 eV from the measured one and its dE/dP 7 meV per GPa, though a soft crystal's error per GPa can be many times that."}, "notes": ["The remaining notes are on the crystal's structure and ground state.", "The gap in r²SCAN is typically 20 to 30% too narrow, by our tests."], "values": {"gap_slope_with_pressure_meV_per_GPa": 55.2, "gap_slope_with_log_volume_eV": -3.51, "least_direct_gap_slope_with_log_volume_eV": -3.51, "hydrostatic_bulk_modulus_GPa": 63.6}, "structure": {"cell": {"a": 6.785, "b": 8.032, "c": 6.525}, "sites": [["Cd", "4a", 0.0887, 0.1227, 0], ["Be", "4a", 0.0719, 0.6258, 0.0014], ["Se", "4a", 0.0534, 0.5982, 0.6575], ["Se", "4a", 0.109, 0.1518, 0.5961]], "relaxed_in": "r²SCAN", "starting_structure": "a calculated one from the Alexandria database"}, "ground_state": {"method": "r²SCAN", "program": "dft", "energy_above_hull_meV_per_atom": 26, "band_gap_eV": 2.38, "magnetic_order": "none"}, "notes_on_the_results": {"notes": ["With 2% less and more volume (steps of 0.02 in ln V), and the shape and atoms relaxed, the pressure changes by +1.32 and −1.22 GPa, which is a bulk modulus of 63.6 GPa. Each 1% of volume changes a by 0.38%, b by 0.31% and c by 0.31%.", "The r²SCAN gap changes by +70 meV when squeezed and by −70 meV when stretched, so dE/d ln V is −3.51 eV and dE/dP is 55.2 meV per GPa.", "The gap stays direct, so the least direct gap has nearly the same slope."]}, "run_times": {"this_property": ["r²SCAN relaxation in a fixed cell, 6 runs (16 atoms, 120 k-points): from 20 s (2 steps) to 39 s (1 step) on 16 vCPUs, summing to 3.0 min.", "r²SCAN single point with band energies, 3 runs (16 atoms, 36 k-points, bands at 46 k-points): 15 to 18 s each on 16 vCPUs (AMD EPYC), summing to 50 s.", "Together these used 61 vCPU-minutes."]}}